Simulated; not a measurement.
{"formula": "Mg3CdTe4", "space_group": "P-43m", "property": "point defect", "of": {"defect": "Ni on Mg's site"}, "method": {"name": "r²SCAN+rVV10 supercell at one k-point, searched from several starting structures in PBEsol, corrected for its size, and set against HSE06's band edges, with the energies of the states that are stable or nearly so from a larger supercell of 96 atoms", "program": "VASP 6.6.1, with our DFT code for the band edges and the permittivity, and pydefect 0.10.1 for the correction", "known_error": "Twenty-nine levels of Ti to Cu, nearly all in tetrahedral semiconductors, were 0.2 eV from measured ones on average, but both in gaps of over 3.5 eV were 0.8 too high; formation energies were 0.5 eV off for Schottky and Frenkel pairs, nearly all in halides, and a like calculation of neutral oxygen vacancies was 0.8 eV off; those tests had no larger supercell."}, "notes": ["Charges from +4 to −2 were calculated, in a supercell of 48 atoms whose images lie 11.2 Å apart. There, at one mean-value k-point, away from Γ, VASP relaxed 32 defect structures with PBEsol, and then, with r²SCAN+rVV10, the best at each charge that the defect held. A relaxation stops, often at its first step in the second functional, once it is predicted to gain under 4 meV more in the first or 8 meV in the second, and that gain is counted. One that runs out of steps may have up to 50 meV left. The size correction (after Kumagai and Oba) uses a static permittivity of 7.9.", "Where Ni has a partly filled d or f shell, its levels are less sure, since r²SCAN misplaces such a shell.", "An electron that might trap itself beside it wasn't sought. Only the nearest neighbours are listed, so longer bonds may be left out. HSE06 often makes so wide a gap too narrow, by a few tenths of an eV or, in the widest, by over 2 eV, so levels may lie further from one edge or both than is given, and one just inside the true gap may be missed. The edges' error also passes into the formation energies of charged states, and of those with a shallow or localised carrier.", "The remaining notes are on the crystal's structure and ground state.", "The gap in r²SCAN+rVV10 is typically 20 to 30% too narrow, by our tests.", "With spin–orbit coupling a gap in r²SCAN+rVV10 is usually too narrow, so it needn't be nearer the real one than the gap without."], "caution": "Some of these results are doubtful; see the notes after them.", "structure": {"cell": {"a": 6.458}, "sites": [["Mg", "3c", 0, 0.5, 0.5], ["Cd", "1a", 0, 0, 0], ["Te", "4e", 0.253, 0.253, 0.253]], "relaxed_in": "r²SCAN+rVV10", "starting_structure": "an ordered model of a disordered alloy, made by putting other elements into a structure from the Materials Project or the Crystallography Open Database and relaxing it with the learned potential PET-OMat"}, "values": {"host_band_gap_eV": 2.75, "stable_charges": [1, 0, -1], "transition_levels": [{"charges": "+1/0", "above_valence_band_eV": 0.36, "below_conduction_band_eV": 2.39}, {"charges": "0/-1", "above_valence_band_eV": 1.82, "below_conduction_band_eV": 0.94}], "formation_energy_with_fermi_level_at_valence_band_top_eV": {"+2": 1.1, "+1": 0.6, "0": 0.97, "-1": 2.78, "-2": 5.91}, "formation_energy_with_fermi_level_in_mid_gap_eV": 0.97, "growth_for_these_energies": {"favours_the_defect": "most", "chemical_potentials_from_elements_at_0_K_eV": {"Ni": 0.0, "Mg": -1.64}, "in_equilibrium_with": ["solid CdTe from the Materials Project", "solid NiTe (structure by analogy)"]}, "unpaired_electrons": {"+1": 3, "0": 2, "-1": 1}, "capture_of_a_carrier": {"charge_before": -1, "captures": "hole", "zero_phonon_line_eV": 1.82, "relaxation_energy_eV": 0.2, "mean_phonon_energy_meV": 22, "huang_rhys_factor": 9.1, "classical_barrier_to_nonradiative_capture_eV": 3.27, "emission_peak_if_radiative_eV": 1.62, "emission_width_at_300_K_eV": 0.25}}, "ground_state": {"method": "r²SCAN+rVV10", "program": "our DFT code", "energy_above_hull_meV_per_atom": 2, "magnetic_order": "none"}, "notes_on_the_results": {"notes": ["Aligned by the mean electrostatic potential, HSE06's valence-band top lies 0.26 eV below r²SCAN+rVV10's, and its conduction-band bottom 0.10 eV above r²SCAN+rVV10's, whose gap is 2.40 eV with the supercell's settings. These values leave out spin–orbit coupling, which narrows the ground state's gap by 0.26 eV. Unless it is said below, a deep level stays put while those edges move, so its depth changes by that edge's shift.", "With r²SCAN+rVV10, VASP also relaxed the states that are stable or nearly so in a larger supercell, of 96 atoms whose images lie 15.8 Å apart, and corrected them likewise. That changed their energies by −0.07 eV at +1, −0.01 eV at 0 and −0.01 eV at −1. The results include those changes, while the structures, the relaxation that follows a capture and any other state's energy are the first cell's. Counting from the valence-band top, the first cell alone gave (+1/0) at 0.30 eV; (0/−1) at 1.82 eV.", "At a charge of 0, with two unpaired electrons and 82% of the atoms' spin on one Ni, it has 4 Te at 2.58 to 2.62 Å, where Mg had 4 Te at 2.79 Å. At a charge of −1, with one unpaired electron and 94% of the atoms' spin on one Ni, it has 4 Te at 2.58 Å, where Mg had 4 Te at 2.79 Å. At a charge of +1, with three unpaired electrons and 62% of the atoms' spin on one Ni, it has 4 Te at 2.56 Å, where Mg had 4 Te at 2.79 Å.", "These energies put the crystal 2 meV per atom above its competing phases of other formulas, which is within the functional's error, so it is taken as level with them, which narrows the chemical potentials' range or fixes them.", "At a charge of −1 the defect can capture a hole from the valence-band top, which frees 1.82 eV. The atoms then move, by 2.6 amu^½ Å in mass-weighted distance, and give 0.20 eV to phonons, so the emission peaks at 1.62 eV. Of that relaxation, 0.09 eV is the correction for the cell's size, mostly for the ions' polarisation beyond it. The motion and its forces are only those within the cell. By the forces that set off that motion, the phonons' mean energy is 22 meV, and so the Huang–Rhys factor is 9.1. That makes the band 0.16 eV wide at half its height in the cold, and 0.25 eV at 300 K. The two states' parabolas cross 3.3 eV up, which is the classical barrier to capture without light. Any error in HSE06's gap passes into these energies. Stiff modes rule the phonons' mean energy, so the Huang–Rhys factor is a lower bound. This isn't the light of a transition within Ni's own d or f shells, which wasn't calculated. In our tests in GaN, this method's emission peaks were 0.15 to 0.9 eV too low.", "These numbers aren't settled, and are only for information. With the Fermi level at the valence-band top, the formation energy came out at 2.69 eV at a charge of +4.", "With the Fermi level at the valence-band top, the formation energy is 1.93 eV at a charge of +3. By these runs that charge is never stable, and in a larger cell the defect may not keep it."]}, "run_times": {"this_property": ["Our DFT code, r²SCAN single point, 2 runs (8 atoms): 12 s (32 k-points) and 12 s (128 k-points) on 4 vCPUs (Intel Xeon).", "Our DFT code, r²SCAN single point with band energies, 3 runs (8 atoms): from 7 s (5×5×5 k-mesh, bands at 4 k-points) to 13 s (32 k-points, bands at 19 k-points) on 4 vCPUs (Intel Xeon), summing to 28 s.", "Our DFT code, HSE06 single point (8 atoms, 32 k-points): 16 s on 16 vCPUs (AMD EPYC).", "Our DFT code, r²SCAN DFPT Γ-point phonons, permittivity and Born charges with their ground state (8 atoms, 54 k-points, further k-points of its own for the field's response): 99 s on 4 vCPUs (Intel Xeon 6975P-C).", "pydefect, finite-size charge corrections, 38 runs: 2 to 4 s each on 4 vCPUs (AMD EPYC), summing to 97 s.", "Its runs, timed or not, include those on the perfect crystal, and any on an element, but not those behind its hull of competing phases."]}}